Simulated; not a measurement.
{"formula": "C12H13N3O2S", "space_group": "P-1", "property": "relaxed structure and formation energy", "method": {"name": "r²SCAN+rVV10", "program": "dft", "known_error": "On molecular and organic crystals with hydrogen in our tests, none with a Hubbard U, it put 14 formation energies 0.1 eV per atom below their measured enthalpies, and made volumes 5% too small, on average. Its competing phases and elements may have used any of our builds. Put on one zero, their energies agreed within 0.13 meV per atom in nine of ten, but about one magnetic run in fifty ended in another state."}, "notes": ["The hull is built from a list of measured and predicted phases of these elements, in the same method. Most of those were relaxed by a learned potential and then loosely by DFT, which in a few left the potential's cell as it was.", "The formation energy leaves out zero-point energy, which matters with so much hydrogen, and in our tests those of compounds rich in N–H bonds lay 0.06 to 0.19 eV per atom below their measured enthalpies.", "The cohesive energy is relative to free atoms, and not to free molecules.", "An organic compound can lie far above the hull and still keep, since its bonds change only over high barriers.", "The groups are judged by their atoms' distances, and leave out bonds to metals.", "A label such as C1 counts that element's sites, in the structure's order.", "The formation energy is relative to graphite, H₂ molecules, O₂ molecules, N₂ molecules and orthorhombic S₈.", "Our list of phases has no other structure of this formula, so none was compared.", "In a crystal of molecules, the gap in r²SCAN+rVV10 was typically 35 to 45% narrower than by G₀W₀ in our tests."], "structure": {"cell": {"a": 6.563, "b": 8.307, "c": 11.289, "alpha": 97.73, "beta": 102.58, "gamma": 100.15}, "sites": [["C", "2i", 0.0242, 0.2836, 0.2194], ["C", "2i", 0.0174, 0.7027, 0.9051], ["C", "2i", 0.0706, 0.8597, 0.7453], ["C", "2i", 0.1512, 0.8313, 0.9955], ["C", "2i", 0.2045, 0.9881, 0.835], ["C", "2i", 0.2023, 0.8133, 0.1285], ["C", "2i", 0.2425, 0.975, 0.9588], ["C", "2i", 0.3477, 0.5015, 0.3099], ["C", "2i", 0.3379, 0.2768, 0.6055], ["C", "2i", 0.3408, 0.4639, 0.7727], ["C", "2i", 0.4583, 0.4492, 0.2229], ["C", "2i", 0.4578, 0.647, 0.3975], ["H", "2i", 0.0544, 0.4111, 0.0689], ["H", "2i", 0.0407, 0.8694, 0.6485], ["H", "2i", 0.0434, 0.7818, 0.373], ["H", "2i", 0.0614, 0.7523, 0.1547], ["H", "2i", 0.098, 0.4437, 0.388], ["H", "2i", 0.2769, 0.1, 0.8075], ["H", "2i", 0.2668, 0.9454, 0.3996], ["H", "2i", 0.2536, 0.1667, 0.5378], ["H", "2i", 0.2659, 0.9343, 0.1885], ["H", "2i", 0.2566, 0.5067, 0.8393], ["H", "2i", 0.3232, 0.7381, 0.1465], ["H", "2i", 0.3463, 0.0761, 0.0284], ["H", "2i", 0.3879, 0.3376, 0.1547], ["O", "2i", 0.1996, 0.6181, 0.5417], ["O", "2i", 0.4929, 0.1393, 0.404], ["N", "2i", 0.1512, 0.4179, 0.3108], ["N", "2i", 0.1849, 0.8525, 0.4324], ["N", "2i", 0.2355, 0.3285, 0.6881], ["S", "2i", 0.3379, 0.7457, 0.5039]], "relaxed_in": "r²SCAN+rVV10", "before_relaxation": {"source": "a measured one from the Crystallography Open Database", "space_group": "P-1", "cell": {"a": 6.762, "b": 8.652, "c": 11.472, "alpha": 98.52, "beta": 102.4, "gamma": 102.99}, "sites": [["C", "2i", 0.0123, 0.2858, 0.2176], ["C", "2i", 0.0395, 0.7031, 0.9043], ["C", "2i", 0.0648, 0.8586, 0.7487], ["C", "2i", 0.1653, 0.8356, 0.9944], ["C", "2i", 0.1912, 0.9906, 0.8381], ["C", "2i", 0.2201, 0.8202, 0.1257], ["C", "2i", 0.2389, 0.9789, 0.959], ["C", "2i", 0.3354, 0.5046, 0.3107], ["C", "2i", 0.3465, 0.277, 0.6048], ["C", "2i", 0.3568, 0.4651, 0.7669], ["C", "2i", 0.4419, 0.4506, 0.2264], ["C", "2i", 0.4497, 0.6486, 0.3971], ["H", "2i", 0.0109, 0.3947, 0.0739], ["H", "2i", 0.0324, 0.867, 0.6673], ["H", "2i", 0.075, 0.788, 0.391], ["H", "2i", 0.0958, 0.7663, 0.1463], ["H", "2i", 0.1, 0.442, 0.373], ["H", "2i", 0.2442, 0.0879, 0.8164], ["H", "2i", 0.252, 0.915, 0.408], ["H", "2i", 0.2744, 0.1835, 0.5461], ["H", "2i", 0.2781, 0.9261, 0.1772], ["H", "2i", 0.2916, 0.5049, 0.8238], ["H", "2i", 0.3215, 0.7583, 0.1373], ["H", "2i", 0.3222, 0.0691, 0.0178], ["H", "2i", 0.3757, 0.3576, 0.1663], ["O", "2i", 0.2041, 0.6214, 0.5422], ["O", "2i", 0.4912, 0.1377, 0.4078], ["N", "2i", 0.1365, 0.4239, 0.3085], ["N", "2i", 0.1911, 0.8416, 0.433], ["N", "2i", 0.247, 0.3295, 0.6843], ["S", "2i", 0.3388, 0.745, 0.503]]}}, "values": {"formation_energy_eV_per_atom": -0.155, "energy_above_hull_meV_per_atom": 214, "cohesive_energy_eV_per_atom": 4.87, "band_gap_eV": 3.05, "gap_is_direct": false, "least_direct_gap_eV": 3.31, "density_g_per_cm3": 1.5, "volume_Å3_per_atom": 9.38, "magnetic_order": "none", "covalent_groups_of_non_metals_per_formula_unit": {"C12H13N3O2S": 1}, "dimensions_of_bonding": 0, "is_polar": false, "nearest_neighbours_Å": {"H–N": 1.02, "C–H": 1.08, "C–N": 1.33, "C–C": 1.37, "O–S": 1.44}, "neighbours": {"C1 and C8": "2 C at 1.39 to 1.42 Å and 1 N at 1.36 to 1.41 Å", "C2, C3, C5, C7 and C11": "1 H at 1.08 to 1.09 Å and 2 C at 1.37 to 1.41 Å (C–C–C 119 to 121°)", "C4": "3 C (2 at 1.39 and 1 at 1.50 Å)", "C6": "3 H (2 at 1.09 and 1 at 1.10 Å) and 1 C at 1.50 Å", "C9 and C10": "1 H at 1.08 to 1.09 Å, 1 N at 1.33 to 1.34 Å and 1 C at 1.37 to 1.39 Å (N–C–C 124°)", "C12": "2 C at 1.39 and 1.42 Å (120° apart) and 1 S at 1.76 Å", "H1, H2, H4, H6, H8, H9, H10, H11, H12 and H13": "1 C at 1.08 to 1.10 Å", "H3": "1 N at 1.04 Å, facing 1 N at 1.83 Å (N–H···N 162°)", "H5": "1 N at 1.02 Å, facing 1 O at 2.01 Å (N–H···O 135°)", "H7": "1 N at 1.02 Å, facing 1 O at 1.98 Å (N–H···O 157°)", "O1 and O2": "1 S at 1.44 Å", "N1": "1 H at 1.02 Å and 2 C at 1.36 and 1.41 Å (C–N–C 125°)", "N2": "2 H at 1.02 and 1.04 Å (117° apart) and 1 S at 1.61 Å", "N3": "2 C at 1.33 and 1.34 Å (116° apart)", "S": "2 O at 1.44 Å (119° apart), 1 N at 1.61 Å and 1 C at 1.76 Å"}, "lowest_mixture_of_other_formulas": [{"formula": "C", "share_of_atoms": 0.371}, {"formula": "(NH4)2S", "space_group": "Fm-3m", "share_of_atoms": 0.355, "formation_energy_eV_per_atom": -0.377, "structure_is_from": "OQMD"}, {"formula": "(NH4)2CO3·H2O", "space_group": "Pnma", "share_of_atoms": 0.274, "formation_energy_eV_per_atom": -0.855, "structure_is_from": "OQMD"}], "energy_above_that_mixture_meV_per_atom": 214}, "measured": ["Measured at 295 K: a = 6.762 Å, b = 8.652 Å, c = 11.472 Å, α = 98.52°, β = 102.40° and γ = 102.99° (Acta Crystallographica C, 2005; COD 2015171). The relaxed volume is 6.9% smaller. In the measured cell, the relaxed fractional coordinates put every atom but H within 0.16 Å of its measured place, and every H within 0.33 Å. A measured place of H is often rough, above all where it was found with X-rays, which hardly see H and put it too near the atom that it is bonded to."], "notes_on_the_results": {"notes": ["DFT reaches this structure both by itself and after a learned potential has taken the relaxation's first steps. No distortion of lower symmetry was looked for, except any that an order of spins or orbitals brings, so the crystal may be unstable against one.", "Its volume ends 7% smaller than in the measured structure from which it began. The calculation leaves out thermal and zero-point expansion.", "The strongest bonds, judged by their lengths, form separate C₁₂H₁₃O₂N₃S groups, and the shortest contact between those is H–N at 1.83 Å. Between atoms other than H it is N–N at 2.84 Å.", "No moments survive from a start with parallel spins.", "The band gap is indirect, from the zone-boundary point k = (0, 0, 0.5) to the zone-boundary point k = (0.5, 0, −0.5). The least direct gap lies at a point near k = (−0.43, 0.04, 0.49). Here k is in the reciprocal axes of the conventional cell."]}, "run_times": {"relaxation_and_ground_state": ["The learned potential PET-MAD, first guess at the structure, which DFT may not use (62 atoms): 68 s on 4 vCPUs (AMD EPYC).", "r²SCAN+rVV10 single point, 2 runs (62 atoms, spin-polarised): 20 s (16 k-points) and 23 s (18 k-points) on 16 vCPUs (Intel Xeon).", "r²SCAN+rVV10 relaxation, 5 runs (62 atoms): from 13 s (16 k-points, 2 steps) to 53 s (18 k-points, 20 steps) on 16 vCPUs, summing to 2.8 min.", "r²SCAN+rVV10 single point with band energies, 3 runs (62 atoms, 16 k-points): from 12 s (bands at 30 k-points) to 44 s (bands at 81 k-points) on 16 vCPUs, summing to 69 s.", "Together these used 79 vCPU-minutes."]}}